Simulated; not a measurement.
{"material": "amorphous C₉₅H₅ at 3.254 g/cm³", "nominal_atomic_percent": {"C": 95.0, "H": 5.0}, "how_its_cells_were_made": "Learned potentials (NEPs) cooled 6 melts of about 104 atoms (starting temperature 4000 K) at 35 to 560 K/ps, at the stated density. Of several coolings of each, the amorphous one of lowest energy was annealed by the learned potential PET-MAD. The amorphous ones were 6 from NEP89. VASP, in r²SCAN+rVV10 without spin, then relaxed each glass's atoms at 0 K. Springs hindered gas molecules from forming while it was hot. The density is an input. So fast a quench leaves far more dangling bonds than a real film has, and the composition may really crystallise or unmix.", "cells": 6, "density": {"method": "It's an input.", "g_per_cm3": 3.25}, "pressure": {"method": "The static pressure at that density, in r²SCAN+rVV10 by our DFT code.", "known_error": "It was within 1.5 GPa of VASP's in 19 films. It depends on the quench, and isn't a prediction of a deposited film's stress.", "caution": "Some of these results are doubtful; see the notes after them.", "gpa": 19.0, "notes_on_the_results": {"caution": ["At this density the quenched network is strongly compressed, so the values below aren't those of a film that is free of stress."]}}, "thermal_conductivity": {"method": "Calculated by the harmonic theory of Allen and Feldman, in r²SCAN+rVV10 without spin, by our plane-wave PAW DFT code. That relaxed each cell's atoms again at its volume, to 0.003 eV/Å, and found its force constants by perturbation theory, at 500 eV and the k-point (¼, ¼, ¼). They were interpolated to 4×4×4 wavevectors. The long-ranged forces of the Born charges are left out in every cell, where the filled and empty levels at that k-point, which may be a defect's, lie within 0.5 eV, and the levels there are smeared by 0.05 eV. A mode's diffusivity sums its couplings to the others by the heat flux, and we gave that sum's delta function a Gaussian's standard deviation of 3.1 to 3.2 meV, which is four spacings of the lower half of the modes. The modes have Bose–Einstein statistics, and the structure is frozen at every temperature. Anharmonicity, the long free paths of sound waves, any electrons' heat and a film's interfaces are left out.", "known_error": "It failed its check, and can read far too low. For 17 films of silicon nitride, silicon and carbon at room temperature, it gave a median 0.7 of the measured value, and 0.4 to 1.0 for eight in ten. It told them apart no better than one constant does. Hydrogenated silicon came out at a third of the measured value, and a bulk diamond-like carbon at under a tenth. Three carbon films read 0.8 to 1.5 at room temperature, and 0.4 to 0.9 at 100 K.", "numerical_tests": "In tests on ten networks' cells, more k-points moved the value at 300 K by 1% or less, and the Born charges' forces by up to 3%. Twice the atoms raised silicon's by 11%. VASP's force constants, with our own sum, agreed within about 1% in one cell.", "cautions": ["Some of these results are doubtful; see the notes after them."], "at_300_k_w_per_m_k": 2.39, "its_standard_error_over_the_cells": 0.04, "by_cell_at_300_k_w_per_m_k": {"1": 2.37, "2": 2.32, "3": 2.54, "4": 2.33, "5": 2.47, "6": 2.31}, "thermal_diffusivity_at_300_k_mm2_per_s": 1.21, "by_temperature_w_per_m_k": {"100 K": 0.457, "150 K": 0.935, "200 K": 1.45, "250 K": 1.95, "300 K": 2.39, "400 K": 3.08, "500 K": 3.55, "600 K": 3.87}, "notes_on_the_results": {"cautions": ["In every cell, halving or doubling the Gaussian changes the value at 300 K by 15 to 24%.", "In every cell, halving or doubling the Gaussian changes the value at 100 K by 48 to 64%."]}}, "minimum_thermal_conductivity": {"method": "Cahill and Pohl's formula, for comparison, with the speeds of sound from Voigt's averages of VASP's r²SCAN+rVV10 elastic constants. For those a learned potential proposed how the ions follow a strain.", "known_error": "For 17 films, the value at 300 K was a median 0.75 of the measured one, and 0.55 to 1.5 for eight in ten. It told them apart no better than one constant does.", "longitudinal_and_transverse_speeds_km_per_s": [16.3, 10.4], "at_300_k_w_per_m_k": 1.8, "at_high_temperature_w_per_m_k": 6.4}, "thermodynamics": {"method": "Our harmonic sums over the same r²SCAN+rVV10 modes of our DFT code, at constant volume.", "known_error": "They weren't checked against measurements. They leave out anharmonicity, expansion, the glass transition and the configurational entropy.", "heat_capacity_j_per_g_k": {"100 K": 0.0418, "150 K": 0.133, "200 K": 0.27, "250 K": 0.433, "300 K": 0.606, "400 K": 0.931, "500 K": 1.2, "600 K": 1.4}, "vibrational_entropy_at_300_k_j_per_k_and_mole_of_atoms": 3.13, "zero_point_energy_mev_per_atom": 185.0}, "vibrations": {"method": "Our sums over the same harmonic r²SCAN+rVV10 modes and Allen–Feldman diffusivities of our DFT code, with the cells pooled. A participation ratio is 1 where all atoms share a mode's energy equally.", "known_error": "They weren't checked against measurements. In four cells of various glasses, VASP's wavenumbers agreed within about 5 cm⁻¹ (root mean square). So small a cell describes the lowest band poorly, and overstates a localised mode's participation ratio.", "columns": ["per cent of the modes", "their mean diffusivity in mm²/s", "per cent of the conductivity at 300 K", "their mean participation ratio at Γ"], "by_wavenumber_per_cm": {"0 to 200": [0.4, 8.521, 10.6, null], "200 to 400": [4.5, 2.563, 28.9, 0.4], "400 to 600": [12.0, 1.189, 26.6, 0.48], "600 to 800": [16.7, 0.95, 19.9, 0.53], "800 to 1000": [17.0, 0.75, 10.0, 0.5], "1000 to 1200": [20.2, 0.365, 3.3, 0.42], "1200 to 1400": [19.5, 0.139, 0.7, 0.3], "1400 to 1600": [6.6, 0.039, 0.0, 0.1], "1600 to 1800": [1.2, 0.003, 0.0, 0.03], "1800 to 2000": [0.2, 0.0, 0.0, 0.02], "2600 to 2800": [0.1, 0.0, 0.0, 0.01], "2800 to 3000": [0.2, 0.0, 0.0, 0.01], "3000 to 3200": [0.9, 0.0, 0.0, 0.01], "3200 to 3400": [0.4, 0.0, 0.0, 0.01], "3400 to 3600": [0.1, 0.0, 0.0, 0.01]}}, "run_times": ["r²SCAN+rVV10 relaxation, perturbation theory and Allen–Feldman sums in our DFT code, 6 runs (101 to 106 atoms): 266 to 360 s each on 16 vCPUs (AMD EPYC)."]}